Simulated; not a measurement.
{"formula": "Hf3TiSb2P2", "space_group": "P3m1", "property": "plasma frequency and Fermi velocity", "method": {"name": "r²SCAN", "program": "The DFT code and BoltzTraP2 26.3.1", "known_error": "In our tests on 28 metals, its plasma frequencies missed the measured ones by 13% in the median and were mostly too high, most of all in the magnets Fe and FeSn, at 1.7 and 2.6 times the measured."}, "notes": ["BoltzTraP2 interpolated the bands from 2888 irreducible k-points. The sums over the Fermi surface are at 300 K, without spin–orbit coupling. The plasma frequency is Drude's, unscreened. All electrons are taken to have one mean free path λ, which isn't calculated. Correlations that make electrons heavier are left out."], "structure": {"cell": {"a": 3.767, "c": 12.967}, "sites": [["Hf", "1a", 0, 0, 0], ["Hf", "1a", 0, 0, 0.3005], ["Hf", "1b", "1/3", "2/3", 0.5106], ["Ti", "1b", "1/3", "2/3", 0.8018], ["Sb", "1a", 0, 0, 0.6619], ["Sb", "1b", "1/3", "2/3", 0.1505], ["P", "1c", "2/3", "1/3", 0.4055], ["P", "1c", "2/3", "1/3", 0.8944]], "relaxed_in": "r²SCAN", "starting_structure": "a calculated one from the Open Quantum Materials Database"}, "values": {"plasma_frequency_eV": 2.37, "rms_fermi_velocity_1e5_m_per_s": 4.0, "resistivity_times_mean_free_path_1e-16_ohm_m2": 39.3, "lowest_plasma_frequency_eV": 2.05, "highest_plasma_frequency_eV": 2.51, "resistivity_times_mean_free_path_along_best_axis_1e-16_ohm_m2": 34.2, "resistivity_times_mean_free_path_along_worst_axis_1e-16_ohm_m2": 56.1}, "ground_state": {"method": "r²SCAN", "program": "dft", "energy_above_hull_meV_per_atom": 3, "magnetic_order": "none"}, "notes_on_the_results": {"notes": ["The plasma frequency is 2.51 eV in the ab plane and 2.05 along c, with a root mean square of 2.37. On their own k-mesh, these sums have 0.27 states per eV and atom at the Fermi level.", "The resistivity times λ is 34.2 × 10⁻¹⁶ Ω m² in the ab plane and 56.1 along c, with a harmonic mean of 39.3."]}, "run_times": {"this_property": ["r²SCAN single point with band energies (8 atoms, 324 k-points, bands at 69 k-points): 24 s on 4 vCPUs (AMD EPYC).", "r²SCAN single point with band energies, 9 runs (8 atoms, 324 k-points): from 14 s (bands at 147 k-points) to 54 s (bands at 1,444 k-points) on 16 vCPUs (AMD EPYC), summing to 4.7 min.", "BoltzTraP2, band interpolation and Boltzmann transport, 5 runs (8 atoms, 7 bands): from 3 s (69 irreducible k-points) to 55 s (2,888 irreducible k-points) on 4 vCPUs, summing to 74 s.", "Together these used 81 vCPU-minutes."]}}